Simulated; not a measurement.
{"formula": "MoSeS", "space_group": "R3m", "property": "vacancy", "of": {"defect": "Mo vacancy", "charge": 0}, "method": {"name": "r²SCAN+rVV10 supercell, relaxed in a fixed cell", "program": "dft", "known_error": "In 25 pure metals the vacancy's energy was 0.3 eV from the measured one on average and up to 1.1 eV off, and five vacancies other than O's in compounds with a gap were 0.2 to 1.1 eV too low; no alloy or metallic compound was checked, and of magnetic compounds only two oxides, whose O vacancies were 0.3 and 0.9 eV too high."}, "notes": ["It is in a supercell of 75 atoms that repeats every 11.3 Å.", "In the compound the chemical potential of Mo is at most its element's, and wherever it is lower, the vacancy costs less by as much.", "A hybrid might put the form with bonded anions lowest, since a functional without exact exchange favours holes that are spread out. HSE with 34.5% exact exchange and spin–orbit coupling puts the Te–Te pair of CdTe's Cd vacancy 0.52 eV under the tetrahedral form (Kavanagh et al., arXiv:2103.00984).", "Only the neutral defect was calculated, though in a crystal with a gap a charged one may cost less."], "caution": "The crystal's structure or ground state is in some doubt; see the notes after the results.", "values": {"formation_energy_with_its_atom_put_in_its_element_eV": 6.61, "the_same_with_no_atom_moved_eV": 6.8, "element_as": "bcc Mo (space group Im-3m)", "change_of_net_moment_muB": 0.0}, "structure": {"cell": {"a": 3.241, "c": 19.07}, "sites": [["Mo", "3a", 0, 0, 0], ["Se", "3a", 0, 0, 0.2447], ["S", "3a", 0, 0, 0.4131]], "relaxed_in": "r²SCAN+rVV10", "starting_structure": "a calculated one from the Open Quantum Materials Database"}, "ground_state": {"method": "r²SCAN+rVV10", "program": "dft", "energy_above_hull_meV_per_atom": 7, "magnetic_order": "none"}, "notes_on_the_results": {"notes": ["Relaxing moves the nearest atoms: 3 S by 0.09 Å outwards; 3 Se by 0.07 Å inwards.", "The crystal's gap in r²SCAN+rVV10 is 0.94 eV, and the vacancy leaves 6.0 empty states about 0.2 eV above the valence band.", "A learned potential (PET-OMat) gave DFT its first guess, and found no other low minimum by pushing the atoms around this vacancy. Six further starting structures for DFT had a new bond or two between the vacancy's anions. Those gave no clearly lower form. Also relaxed: the same site from a starting structure with bonded anions, 0.28 eV higher (its largest move is S's 0.83 Å and its shortest new contact is S–Se at 2.21 Å); the same site from a starting structure with bonded anions, 0.85 eV higher (its largest move is S's 0.51 Å and its shortest new contact is S–Se at 2.26 Å).", "The remaining notes are on the crystal's structure and ground state.", "At its size, the gap in r²SCAN+rVV10 is typically 20 to 40% too narrow, by our tests, and can be under half the real one."]}, "run_times": {"this_property": ["The learned potential PET-OMat, relaxations of a supercell with a vacancy (74 atoms, 1 defect position): 29 s on 16 vCPUs (AMD EPYC).", "r²SCAN+rVV10 relaxation in a fixed cell, 12 runs (4 k-points): from 26 s (74 atoms, 5 steps) to 81 s (74 atoms, 13 steps) on 16 vCPUs (AMD EPYC), summing to 11 min.", "r²SCAN+rVV10 single point, 16 runs (74 atoms, spin-polarised): from 30 s (4 k-points) to 1.8 min (3×3×3 k-mesh) on 16 vCPUs (AMD EPYC), summing to 12 min.", "r²SCAN+rVV10 single point, 2 runs (3 atoms): 5 s (100 k-points) and 7 s (675 k-points) on 4 vCPUs (AMD EPYC).", "Together these used 6.2 vCPU-hours.", "Its runs, timed or not, include those on the perfect crystal, but not any shared ones behind its element's energy."]}}